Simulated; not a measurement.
{"formula": "SrMgCu2", "space_group": "R-3m", "property": "relaxed structure and formation energy", "method": {"name": "r²SCAN", "program": "dft", "known_error": "On alloys and other crystals with few anions or none in our tests, it missed measured formation enthalpies by 0.05 eV per atom and volumes by 1.5% on average. Its competing phases and elements may have used any of our builds. Put on one zero, their energies agreed within 0.13 meV per atom in nine of ten, but about one magnetic run in fifty ended in another state."}, "notes": ["A learned potential took the relaxation's first steps, and DFT finished it. No distortion of lower symmetry was looked for, except any that an order of spins or orbitals brings, so the crystal may be unstable against one.", "The hull is built from a list of measured and predicted phases of these elements, in the same method. Most of those were relaxed by a learned potential and then loosely by DFT, which in a few left the potential's cell as it was.", "In our tests the cohesive energies of 22 transition metals missed by 0.4 eV per atom on average, and a compound carries its elements' errors in proportion.", "The states at the Fermi level are averaged over about 0.1 eV.", "The formation energy is relative to fcc Sr (ferromagnetic in r²SCAN, unlike the real metal; the moments lower that metal by about 8 meV per Sr atom), hcp Mg and fcc Cu.", "Our list of phases has no other structure of this formula, so none was compared."], "structure": {"cell": {"a": 4.463, "c": 15.95}, "sites": [["Sr", "3a", 0, 0, 0], ["Mg", "3b", 0, 0, 0.5], ["Cu", "6c", 0, 0, 0.19]], "relaxed_in": "r²SCAN", "before_relaxation": {"source": "a calculated one from the Alexandria database", "space_group": "R-3m", "cell": {"a": 4.501, "c": 15.97}, "sites": [["Sr", "3a", 0, 0, 0], ["Mg", "3b", 0, 0, 0.5], ["Cu", "6c", 0, 0, 0.1917]]}}, "values": {"formation_energy_eV_per_atom": -0.051, "energy_above_hull_meV_per_atom": 53, "cohesive_energy_eV_per_atom": 2.87, "band_gap_eV": 0.0, "states_at_fermi_level_per_eV_per_atom": 0.47, "unenhanced_sommerfeld_coefficient_mJ_per_K2_per_mol_of_atoms": 1.11, "density_g_per_cm3": 4.33, "volume_Å3_per_atom": 22.92, "magnetic_order": "none", "dimensions_of_bonding": 3, "is_polar": false, "nearest_neighbours_Å": {"Mg–Cu": 2.6, "Sr–Cu": 3.03}, "neighbours": {"Sr": "8 Cu (2 at 3.03 and 6 at 3.44 Å, the nearest two 180° apart) and 6 Mg at 3.70 Å", "Mg": "6 Cu at 2.60 Å and 6 Sr at 3.70 Å [distorted icosahedron]", "Cu": "3 Mg at 2.60 Å, 3 Cu at 2.68 Å and 4 Sr (1 at 3.03 and 3 at 3.44 Å)"}, "lowest_mixture_of_other_formulas": [{"formula": "MgCu2", "space_group": "Fd-3m", "share_of_atoms": 0.45, "formation_energy_eV_per_atom": -0.126, "structure_is_from": "the Materials Project"}, {"formula": "SrCu", "space_group": "P6_3/mmc", "share_of_atoms": 0.4, "formation_energy_eV_per_atom": -0.076, "structure_is_from": "the Materials Project"}, {"formula": "SrMg2", "space_group": "P6_3/mmc", "share_of_atoms": 0.15, "formation_energy_eV_per_atom": -0.111, "structure_is_from": "the Materials Project"}], "energy_above_that_mixture_meV_per_atom": 53}, "notes_on_the_results": {"notes": ["The relaxed crystal is itself among the listed phases, one from Alexandria.", "No lower state came from starting with parallel spins."]}, "run_times": {"relaxation_and_ground_state": ["The learned potential PET-MAD, first guess at the structure, which DFT may not use (4 atoms): 10 s on 4 vCPUs (AMD EPYC).", "r²SCAN single point, 4 runs (4 atoms): from 5 s (432 k-points, light settings) to 7 s (432 k-points, spin-polarised, light settings) on 4 vCPUs (AMD EPYC), summing to 24 s.", "r²SCAN relaxation (4 atoms, 500 k-points, 4 steps): 13 s on 4 vCPUs (AMD EPYC).", "r²SCAN relaxation (4 atoms, 2,560 k-points, 5 steps): 13 s on 16 vCPUs (AMD EPYC).", "r²SCAN single point with band energies (4 atoms, 675 k-points, bands at 264 k-points): 10 s on 4 vCPUs (AMD EPYC).", "Together these used 7.3 vCPU-minutes."]}}